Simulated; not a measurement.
{"formula": "In3Ga2Sn3", "space_group": "Immm", "property": "orbital make-up of the electronic states", "method": {"name": "r²SCAN, with Löwdin's projections of the states", "program": "our DFT code", "known_error": "In our tests on 61 crystals, our DFT code and VASP agreed within 0.05 eV on a centre and 1 point on a share nine times in ten, but another choice of orbitals often changes a share by 10 to 60% of itself, and typically moves a centre by 0.1 eV, or by 0.3 for an early metal's d and 0.7 for a metal's p."}, "notes": ["Our DFT code projects the states on free atoms' orbitals, made orthogonal by Löwdin's method, and our own script averages over energy, so counts and shares are approximate.", "A shell's centre is the mean energy of the middle 80% of its filled states, over all its element's atoms, and its marks are the means around their 10% and 90% points. Its count includes its share of the bonds, so a formally empty shell has one too.", "Energies are from the Fermi level, and states are counted down to −17 eV. A shell may have gaps between its marks, so its centre is a mean and needn't be a level. Weight in a distant band can pull a mark far out, and the centre too.", "Densities of states are of both spins, and are converged to about 5%, except beside narrow peaks and in dips. Those at the Fermi level are averaged over about 0.1 eV, so beside a steep edge they take in its tail.", "The rest of the states lies in shells that aren't named, such as most elements' outer s, or in no orbital, as between the atoms.", "These states are calculated without spin–orbit coupling, which would split In 5p and Sn 5p.", "The remaining notes are on the crystal's structure and ground state.", "r²SCAN puts grey tin, the reference for Sn, about 0.1 eV per atom too far below white tin, the metal (against the real difference in Mehl et al., arXiv:2010.07168). So a metal's formation energy can be about 0.1 eV too high for each Sn atom, as our fit to measured intermetallics also finds, with a wide scatter. That changes its energy above the hull only where elemental Sn is a competing phase."], "values": {"filled_shells": {"In 5s": {"electrons_per_atom": 1.4, "centre_eV": -4.39, "lower_mark_eV": -8.5, "upper_mark_eV": -0.9}, "In 5p": {"electrons_per_atom": 1.6, "centre_eV": -4.14, "lower_mark_eV": -9.2, "upper_mark_eV": -0.7}, "Ga 4s": {"electrons_per_atom": 1.4, "centre_eV": -5.11, "lower_mark_eV": -9.4, "upper_mark_eV": -1.1}, "Ga 4p": {"electrons_per_atom": 1.8, "centre_eV": -3.96, "lower_mark_eV": -8.9, "upper_mark_eV": -0.6}, "Sn 5s": {"electrons_per_atom": 1.6, "centre_eV": -6.42, "lower_mark_eV": -9.8, "upper_mark_eV": -1.9}, "Sn 5p": {"electrons_per_atom": 2.3, "centre_eV": -3.2, "lower_mark_eV": -7.7, "upper_mark_eV": -0.5}}, "states_at_the_fermi_level_per_eV_per_atom": 0.47, "mean_states_per_eV_per_atom_in_ranges_from_the_fermi_level": {"−1.5 to 0 eV": 0.45, "−0.3 to 0 eV": 0.45, "0 to 0.3 eV": 0.4, "0 to 1.5 eV": 0.46}, "shares_at_the_fermi_level_percent": {"Sn 5p": 36, "In 5p": 21, "Ga 4p": 16, "In 5s": 12, "Sn 5s": 7, "Ga 4s": 6, "the rest": 3}, "states_at_the_fermi_level_per_eV_per_atom_of_its_element": {"In 5s": 0.15, "In 5p": 0.26, "Ga 4s": 0.11, "Ga 4p": 0.31, "Sn 5s": 0.086, "Sn 5p": 0.45}}, "structure": {"cell": {"a": 4.786, "b": 4.936, "c": 16.69}, "sites": [["In", "2a", 0, 0, 0], ["In", "4j", 0.5, 0, 0.1337], ["Ga", "4i", 0, 0, 0.2478], ["Sn", "2c", 0.5, 0.5, 0], ["Sn", "4j", 0.5, 0, 0.3596]], "relaxed_in": "r²SCAN", "starting_structure": "a calculated one from the Alexandria database"}, "ground_state": {"method": "r²SCAN", "program": "our DFT code", "energy_above_hull_meV_per_atom": 131, "magnetic_order": "none"}, "notes_on_the_results": {"notes": ["Within 1.5 eV of the Fermi level the density of states, per eV and atom and averaged over about 0.1 eV, is highest (0.53) at +0.45 eV. Within 1.5 eV of the Fermi level it is lowest (0.39) at +0.15 eV."]}, "run_times": {"this_property": ["Our DFT code, r²SCAN single point with density of states (8 atoms, 8×8×8 k-mesh, 14×14×14 k-mesh for the density of states): 32 s on 16 vCPUs (AMD EPYC)."]}}